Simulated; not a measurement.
{"formula": "LaNbSn3", "space_group": "P6_3/mmc", "property": "electric field gradients and quadrupole couplings", "method": {"name": "r²SCAN", "program": "dft", "known_error": "In our tests on 74 crystals, 83 quadrupole couplings of various elements lay typically 10% from the measured ones, and within 25% four times in five, though small ones can be far off."}, "notes": ["The gradients are for atoms at rest. Vzz is the tensor's principal value of largest size. A coupling is the size of eQVzz/h, for the isotope's tabulated quadrupole moment Q (Stone, IAEA, INDC(NDS)-0833, 2021).", "Spin–orbit coupling is left out, which can move the gradients at and beside Sn. In our tests it moved some heavy elements' by next to nothing, and Bi's in Bi₂Se₃ by over half."], "caution": "Some of these results are doubtful; see the notes after them.", "values": {"sites": {"La": {"Vzz_1e21_V_per_m2": -3.19, "asymmetry": 0.0, "isotope": "139La", "quadrupole_coupling_size_MHz": 15.9, "highest_NQR_line_MHz": 3.4}, "Nb": {"Vzz_1e21_V_per_m2": -7.98, "asymmetry": 0.0, "Vzz_axis": "along c (towards a neighbouring Nb)", "isotope": "93Nb", "quadrupole_coupling_size_MHz": 61.7, "highest_NQR_line_MHz": 10.3}, "Sn": {"Vzz_1e21_V_per_m2": 9.45, "asymmetry": 0.2}}}, "structure": {"cell": {"a": 7.021, "c": 6.086}, "sites": [["La", "2c", "1/3", "2/3", 0.25], ["Nb", "2a", 0, 0, 0], ["Sn", "6h", 0.8054, 0.6108, 0.25]], "relaxed_in": "r²SCAN", "starting_structure": "a calculated one from the Alexandria database"}, "ground_state": {"method": "r²SCAN", "program": "dft", "energy_above_hull_meV_per_atom": 62, "magnetic_order": "none"}, "notes_on_the_results": {"notes": ["By Löwdin's projections, Nb's d orbitals hold 4.53 electrons, and dxy + dx²−y² − (dxz + dyz)/2 − dz² is +0.01, with z along the axis of Vzz. These counts move charge from anions to cations, so they compare only between sites with like neighbours, and to about 0.03 electron. A positive imbalance makes Vzz more positive, but uneven p orbitals, which aren't counted, often outweigh it.", "At La and Sn, a coarser mesh of k-points may change the gradient by up to a quarter, or by 0.04 × 10²¹ V/m² where it is small."]}, "run_times": {"this_property": ["r²SCAN single point with electric field gradients (10 atoms, 2,016 k-points): 16 s on 16 vCPUs (AMD EPYC).", "r²SCAN single point with electric field gradients (10 atoms, 891 k-points): 27 s on 4 vCPUs (AMD EPYC).", "r²SCAN single point (10 atoms, 392 k-points): 21 s on 4 vCPUs (AMD EPYC).", "Together these used 7.5 vCPU-minutes."]}}